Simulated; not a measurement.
{"formula": "C11H14ClNO3S", "space_group": "P-1", "property": "band gap", "method": {"name": "HSE06, without phonons or spin–orbit coupling, but for the values that name the coupling", "program": "dft", "known_error": "In our tests on crystals of molecules or rare-gas atoms, HSE06's gap was 2 to 4.6 eV narrower than our G₀W₀'s and 3.8 narrower than one measured band gap, though 0.3 above one edge of absorption."}, "notes": ["Coordinates of k are in the reciprocal axes of the conventional cell."], "values": {"band_gap_eV": 4.93, "gap_type": "indirect, but nearly direct", "valence_top_at": "zone-boundary point k = (0.5, −0.5, 0)", "conduction_bottom_at": "zone-boundary point k = (0.5, 0, 0.5)", "least_direct_gap_eV": 4.95, "least_direct_gap_at": "zone-boundary point k = (0.5, 0, 0.5)", "band_gap_with_spin_orbit_eV": 4.93}, "structure": {"cell": {"a": 5.782, "b": 10.613, "c": 10.796, "alpha": 67.03, "beta": 80.3, "gamma": 87.93}, "sites": [["C", "2i", 0.0073, 0.0891, 0.2903], ["C", "2i", 0.0073, 0.7059, 0.6668], ["C", "2i", 0.0983, 0.788, 0.7212], ["C", "2i", 0.1397, 0.6793, 0.0947], ["C", "2i", 0.1891, 0.2525, 0.3959], ["C", "2i", 0.2049, 0.0471, 0.352], ["C", "2i", 0.2973, 0.131, 0.4043], ["C", "2i", 0.3924, 0.6858, 0.1196], ["C", "2i", 0.438, 0.2828, 0.0139], ["C", "2i", 0.4189, 0.7964, 0.1749], ["C", "2i", 0.4442, 0.5459, 0.2226], ["H", "2i", 0.0098, 0.66, 0.1865], ["H", "2i", 0.0924, 0.6114, 0.6734], ["H", "2i", 0.1039, 0.778, 0.0179], ["H", "2i", 0.1181, 0.6001, 0.056], ["H", "2i", 0.1884, 0.5722, 0.3743], ["H", "2i", 0.2504, 0.7561, 0.7708], ["H", "2i", 0.2842, 0.9509, 0.3594], ["H", "2i", 0.2565, 0.2799, 0.9996], ["H", "2i", 0.2921, 0.782, 0.2668], ["H", "2i", 0.3903, 0.8964, 0.0974], ["H", "2i", 0.4527, 0.1036, 0.4515], ["H", "2i", 0.4052, 0.203, 0.8009], ["H", "2i", 0.4767, 0.1826, 0.0872], ["H", "2i", 0.4558, 0.3589, 0.0567], ["O", "2i", 0.1181, 0.3619, 0.5787], ["O", "2i", 0.4184, 0.5332, 0.8036], ["O", "2i", 0.5234, 0.3068, 0.5028], ["N", "2i", 0.3137, 0.5103, 0.3526], ["S", "2i", 0.2966, 0.3532, 0.4715], ["Cl", "2i", 0.1145, 0.0153, 0.7733]], "relaxed_in": "r²SCAN+rVV10", "starting_structure": "a measured one from the Crystallography Open Database"}, "ground_state": {"method": "r²SCAN+rVV10", "program": "dft", "energy_above_hull_meV_per_atom": 219, "band_gap_eV": 4.0, "magnetic_order": "none"}, "notes_on_the_results": {"notes": ["Spin–orbit coupling doesn't change the gap in r²SCAN on this structure, and so is taken not to change HSE06's.", "The remaining notes are on the crystal's structure and ground state.", "Its volume ends 8% smaller than in the measured structure from which it began. The calculation leaves out thermal and zero-point expansion."]}, "run_times": {"this_property": ["HSE06 single point with band energies (62 atoms, 12 k-points, bands at 4 k-points): 35 s on 32 vCPUs (Intel Xeon).", "r²SCAN single point, 2 runs (62 atoms): 9 s (16 k-points) and 20 s (72 k-points) on 16 vCPUs (Intel Xeon).", "r²SCAN single point with band energies, 2 runs (62 atoms, 16 k-points): 13 s (bands at 7 k-points) and 1.8 min (bands at 53 k-points) on 16 vCPUs (Intel Xeon).", "r²SCAN+SOC single point with band energies (62 atoms, 16 k-points, with a search for the band edges over many further k-points): 95 s on 16 vCPUs (Intel Xeon).", "Together these used 84 vCPU-minutes.", "Of these, the runs added for a study of the band edges with spin–orbit coupling (methods run: r²SCAN, r²SCAN+SOC) used 65 vCPU-minutes.", "A calculation may also rest on runs that weren't added for it."]}}